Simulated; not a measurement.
{"formula": "BaGe4O9", "space_group": "P321", "property": "refractive index and optical absorption", "method": {"name": "r²SCAN by independent particles, moved to HSE06's gap, without excitons, local fields, phonons or spin–orbit coupling", "program": "dft", "known_error": "In our tests on 54 crystals with direct gaps over 1.2 eV, it missed the refractive index measured below the gap by 3% on average, while Abbe numbers were about a quarter too high, and absorption near the edge was often only half the measured."}, "notes": ["The remaining notes are on the crystal's structure and ground state.", "The gap in r²SCAN is typically 20 to 30% too narrow, by our tests."], "structure": {"cell": {"a": 11.65, "c": 4.755}, "sites": [["Ba", "3e", 0.332, 0, 0], ["Ge", "1a", 0, 0, 0], ["Ge", "2d", "1/3", "2/3", 0.101], ["Ge", "3f", 0.821, 0, 0.5], ["Ge", "6g", 0.1498, 0.6625, 0.5916], ["O", "3f", 0.5179, 0, 0.5], ["O", "6g", 0.0636, 0.1518, 0.2352], ["O", "6g", 0.1115, 0.7868, 0.6916], ["O", "6g", 0.182, 0.5884, 0.8752], ["O", "6g", 0.2502, 0.5137, 0.3256]], "relaxed_in": "r²SCAN", "starting_structure": "a calculated one from the Materials Project"}, "values": {"refractive_index_at_long_wavelengths": 1.76, "electronic_permittivity": 3.1, "refractive_index_at_589_nm": 1.78, "birefringence_at_long_wavelengths": 0.008, "birefringence_at_589_nm": 0.008, "abbe_number": 52, "onset_of_direct_absorption_at_1_per_μm_eV": 5.44, "onset_above_band_gap_eV": 0.24, "onset_of_direct_absorption_at_10_per_μm_eV": 6.25, "direct_absorption_at_589_nm_per_μm": 0, "efficiency_of_an_ideal_solar_cell_0.5_μm_thick_by_direct_absorption_percent": 0.0}, "measured": ["Measured: refractive index 1.783 (at 589 nm, along c, polarizing microscope).", "Measured: refractive index 1.797 (at 589 nm, in the basal plane, polarizing microscope)."], "ground_state": {"method": "r²SCAN", "program": "dft", "energy_above_hull_meV_per_atom": 0, "magnetic_order": "none"}, "notes_on_the_results": {"notes": ["Every transition is moved up by 1.16 eV, which makes the least direct gap 5.20 eV, as in HSE06. That is also its band gap.", "The transition across r²SCAN's least direct gap, at Γ, is weak: its Kane energy 2|p|²/m is 0.17 eV, as a mean over polarisations (0.00 across c and 0.50 along c). The first transition at that point whose mean Kane energy is 1 eV or more lies 0.47 eV higher.", "Some polarisation reaches 1 per μm at 5.27 eV, and at 5.58 eV all of them do, a spread of 0.31 eV. By axis, it is first reached at 5.58 eV across c and 5.27 eV along c.", "Up to 12 eV, the mean ε₂, smoothed, has peaks of 2.6 at 8.9 eV and 3.7 at 11.3 eV.", "The onsets share the error of HSE06's gap. In our tests on crystals other than halides to which it gave 4 to 6 eV, HSE06 missed 14 measured band gaps by 0.4 eV on average, nearly always too narrow, and 28 edges of absorption by as much, either way."]}, "run_times": {"this_property": ["HSE06 single point with band energies (42 atoms, 16 k-points, bands at 1 k-point): 2.8 min on 16 vCPUs (Intel Xeon).", "r²SCAN single point with independent-particle optics (42 atoms, 36 k-points, 137 empty bands): 33 min on 16 vCPUs (Intel Xeon).", "r²SCAN single point with independent-particle optics (42 atoms, 36 k-points, 1 k-point for the optics, 86 empty bands): 98 s on 4 vCPUs (AMD EPYC).", "Together these used 9.6 vCPU-hours."]}}